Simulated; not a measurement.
{"formula": "MgZnSe2", "space_group": "P-4m2", "property": "a dopant's or impurity's charge states, levels and formation energy", "of": {"defect": "Al on Mg's site"}, "series": ["Guests on Mg's site in MgZnSe2 (P-4m2)", "Al on Mg's site in different crystals"], "results": {"r²SCAN+rVV10": {"method": {"name": "r²SCAN+rVV10 supercell at one k-point, searched from several starting structures in PBEsol, corrected for its size, and set against HSE06's band edges, with the energies of the states that are stable or nearly so from a larger supercell of 96 atoms", "program": "VASP 6.6.1 for the supercells and the alignment of the band edges, and our DFT code for the host's permittivities, gap in HSE06 and competing phases, with our own scripts for the search, the relaxations and the size correction", "known_error": "As it's run here, 16 levels of single donors were 0.12 eV from measured ones on average, or 39% of their mean depth. It gave no value for 4 more, which may be the harder ones. The tests of the method as it's run here weren't blind: the calculation, and our rules for which values count, were refined after results on those cases had been seen, though nothing was fitted to them. With earlier builds and no larger supercell, a blind test missed our pass mark on 20 donors, whose depths were 0.15 eV from measured ones on average (75% of the mean depth). Formation energies were checked only for 8 interstitial 3d metals in Si, and were 0.43 eV (16%) from measured ones on average, and mostly too low.", "formation_energies": "They are VASP's, all lowered by 0.03 eV, which is our DFT code's difference from it on single points at a charge of +1, each with its own elements. That is because VASP's PAW files here are lighter."}, "values": {"host_band_gap_in_HSE06_eV": 2.94, "stable_charges": [1, 0], "transition_levels": [{"charges": "+1/0", "rests_on": "a hydrogen-like model with r²SCAN's band mass", "above_valence_band_eV": 2.9, "below_conduction_band_eV": 0.04, "kind": "shallow donor"}], "formation_energy_with_fermi_level_at_valence_band_top_eV": {"+1": -2.0, "0": 0.91, "-1": 4.33}, "formation_energy_with_fermi_level_in_mid_gap_eV": -0.53, "growth_for_these_energies": {"favours_the_defect": "most", "chemical_potentials_from_elements_at_0_K_eV": {"Al": -0.1, "Mg": -1.29}, "in_equilibrium_with": ["the phases into which the crystal would decompose, in its place", "elemental Zn", "solid ZnSe from the Materials Project", "solid ZnAl₂Se₄ from the Materials Project", "solid MgSe from the Materials Project"]}}, "bader_charges": {"method": "Bader's partition of r²SCAN+rVV10's density in our DFT code, on VASP's structures and spins, in units of e. They are usually much smaller than formal charges.", "by_the_cell's_charge": {"+1": {"guest": 2.25, "atom_that_it_replaces": 1.65, "nearest_neighbours": [{"element": "Se", "count": 4, "mean_charge": -1.27, "in_the_perfect_crystal": -1.25}]}}}, "second_code": {"method": "Our DFT code repeated the stable states in r²SCAN+rVV10 as single points on VASP's structures and spins, with its own PAW files and its own energies of the elements. It then searched each for a lower electronic state, with the spin free and the atoms held. The structures, the band edges, any change in a larger supercell and any hydrogen-like estimate are taken from the first calculation, so those aren't checked.", "formation_energy_from_the_elements_in_mid_gap": {"VASP_eV": 0.69, "dft_eV": 0.66, "difference_as_percent": -4.5}, "search_by_charge": {"+1": "It found no state more than 0.05 eV lower."}}}, "HSE06": {"method": {"name": "HSE06 supercell at one k-point, with the atoms relaxed from where r²SCAN+rVV10 left them after a search in PBEsol, and corrected for its size, with r²SCAN+rVV10's changes of energy in a larger supercell of 96 atoms", "program": "Our DFT code, after the semilocal runs in VASP 6.6.1, with our own scripts for the search, the relaxations and the size correction", "known_error": "As it's run here, 19 levels of single donors were 0.10 eV from measured ones on average, or 32% of their mean depth. It gave no value for 1 more, which may be the harder ones. The tests of the method as it's run here weren't blind: the calculation, and our rules for which values count, were refined after results on those cases had been seen, though nothing was fitted to them. With an earlier build of VASP, no larger supercell and the atoms held, a blind test missed our pass mark on 20 donors, whose depths were 0.13 eV from measured ones on average (59% of the mean depth)."}, "values": {"host_band_gap_eV": 2.94, "stable_charges": [1, 0], "transition_levels": [{"charges": "+1/0", "rests_on": "a hydrogen-like model with r²SCAN's band mass", "above_valence_band_eV": 2.9, "below_conduction_band_eV": 0.04, "kind": "shallow donor"}]}}, "DD-RSH-CAM": {"method": {"name": "DD-RSH-CAM supercell at one k-point, with the atoms relaxed from where r²SCAN+rVV10 left them after a search in PBEsol, and corrected for its size, with r²SCAN+rVV10's changes of energy in a larger supercell of 96 atoms", "program": "Our DFT code, after the semilocal runs in VASP 6.6.1, with our own scripts for the search, the relaxations and the size correction", "known_error": "As it's run here, 20 levels of single donors were 0.15 eV from measured ones on average, or 50% of their mean depth, and mostly too deep. The tests of the method as it's run here weren't blind: the calculation, and our rules for which values count, were refined after results on those cases had been seen, though nothing was fitted to them. With an earlier build of VASP, no larger supercell and the atoms held, a blind test missed our pass mark on 17 donors, whose depths were 0.19 eV from measured ones on average (79% of the mean depth)."}, "values": {"host_band_gap_eV": 3.75, "stable_charges": [1, 0], "transition_levels": [{"charges": "+1/0", "rests_on": "a hydrogen-like model with r²SCAN's band mass", "above_valence_band_eV": 3.71, "below_conduction_band_eV": 0.04, "kind": "shallow donor"}]}}}, "agreement": "The functionals r²SCAN+rVV10, HSE06 and DD-RSH-CAM agree that this defect can turn positive (a donor level), and that it is stable at a charge of +1 and 0. A level counts here however deep it is, and needn't dope the crystal. The one level that can be compared is (+1/0): r²SCAN+rVV10, HSE06 and DD-RSH-CAM make it shallow by the same hydrogen-like model, and differ by under 1% of the gap. These results aren't independent: the hybrids start from r²SCAN+rVV10's structures and spins, or from each other's, and try no other charge, and r²SCAN+rVV10 takes HSE06's band edges.", "formation_energy_from_the_elements_in_mid_gap": {"about": "The guest comes from its element at 0 K, and any atom that it replaces returns to its own, so no compound limits their chemical potentials. The Fermi level is in the middle of HSE06's gap, and each method has its own lowest charge there. The elements have r²SCAN's structures and magnetic orders in each method, but for weak moments and moves worth under 0.05 eV, and any change that r²SCAN found in a larger supercell is added in each. Unless it's noted otherwise, the r²SCAN and rev-vdW-DF2 values are VASP's, shifted by our DFT code's difference from it on single points in r²SCAN. The HSE06 value comes from the same code and supercells as its levels, with no dispersion forces. The rev-vdW-DF2 value comes from single points in VASP on r²SCAN's structures and spins, at each charge within 0.5 eV of the lowest in r²SCAN. HSE06's and rev-vdW-DF2's formation energies haven't been checked against measurements.", "r²SCAN+rVV10": {"program": "VASP, shifted towards our DFT code", "charge": 1, "energy_eV": 0.66}, "HSE06": {"program": "our DFT code", "charge": 1, "energy_eV": 0.5, "by_charge_with_fermi_level_at_valence_band_top_eV": {"+1": -0.97}}, "rev-vdW-DF2": {"program": "VASP, shifted towards our DFT code", "charge": 1, "energy_eV": 0.5}, "agreement": {"on_the_sign": "they agree", "spread_eV": 0.16, "spread_as_percent_of_the_mean_size": 29}}, "explaining_quantities": {"about": "These are for the first supercell, and the charges that came out stable, except those whose energy is only an estimate. Each functional relaxes from the last one's structure, and stops once it's predicted to gain under 8 meV more (16 in r²SCAN, after its first step), so distances may be a few hundredths of an Å off its own minimum, or still the last one's. One k-point can split bonds that should be equal, by as much as 6% for a soft centre in a narrow gap, and so a splitting of that size doesn't show a real distortion. A guest's move off its site may be false too. Orbitals are Kohn–Sham ones at the supercell's one k-point, which misses the band edges, and count from that functional's own valence-band top with no correction for the cell's charge, so they aren't transition levels. The nearest atoms needn't all be bonded.", "host_band_edges_on_r²SCAN+rVV10's_structure_with_the_mean_potentials_aligned": {"r²SCAN+rVV10": {"valence_band_top_eV": 0.0, "conduction_band_bottom_eV": 2.42}, "HSE06": {"valence_band_top_eV": -0.35, "conduction_band_bottom_eV": 2.6}}, "host_static_permittivity_in_r²SCAN_principal_values": [7.8, 8.1, 8.1], "r²SCAN+rVV10": {"moments_and_shares": "within VASP's atomic spheres", "nearest_atoms_of_the_replaced_atom_Å": {"Se": [2.55, 2.55, 2.55, 2.55]}, "by_charge": {"+1": {"no_atom_moved_in_this_functional": true, "nearest_atoms_Å": {"Se": [2.41, 2.42, 2.42, 2.42]}, "guest_off_its_site_Å": 0.01, "largest_move_of_a_host_atom_Å": 0.13, "the_cell's_moment_μB": 0, "highest_filled_orbital": {"eV": -0.28, "percent_on_the_guest": 0}, "lowest_empty_orbital": {"eV": 3.26, "percent_on_the_guest": 2}}}}, "HSE06": {"moments_and_shares": "Hirshfeld's and Voronoi's, in our DFT code", "nearest_atoms_of_the_replaced_atom_Å": {"Se": [2.54, 2.54, 2.54, 2.54]}, "by_charge": {"+1": {"no_atom_moved_in_this_functional": true, "nearest_atoms_Å": {"Se": [2.41, 2.41, 2.42, 2.42]}, "guest_off_its_site_Å": 0.01, "largest_move_of_a_host_atom_Å": 0.13, "the_cell's_moment_μB": 0, "highest_filled_orbital": {"eV": -0.31, "percent_on_the_guest": 0}, "lowest_empty_orbital": {"eV": 3.84, "percent_on_the_guest": 3}}}}, "DD-RSH-CAM": {"moments_and_shares": "Hirshfeld's and Voronoi's, in our DFT code", "nearest_atoms_of_the_replaced_atom_Å": {"Se": [2.54, 2.54, 2.54, 2.54]}, "by_charge": {"+1": {"no_atom_moved_in_this_functional": true, "nearest_atoms_Å": {"Se": [2.4, 2.41, 2.41, 2.41]}, "guest_off_its_site_Å": 0.01, "largest_move_of_a_host_atom_Å": 0.13, "the_cell's_moment_μB": 0, "highest_filled_orbital": {"eV": -0.31, "percent_on_the_guest": 0}, "lowest_empty_orbital": {"eV": 4.66, "percent_on_the_guest": 3}}}}}, "structure": {"host": {"relaxed_in": "r²SCAN+rVV10", "relaxed_by": "our DFT code", "cell": {"a": 4.081, "c": 5.816}, "sites": [["Mg", "1a", 0, 0, 0], ["Zn", "1c", 0.5, 0.5, 0.5], ["Se", "2g", 0, 0.5, 0.2628]], "starting_structure": "an ordered model of a disordered alloy, made by putting other elements into a structure from the Materials Project or the Crystallography Open Database and relaxing it with the learned potential PET-OMat"}, "defect_in_r²SCAN+rVV10": {"supercell_vectors_Å": [[-4.081, -8.161, -5.816], [4.081, -8.161, 5.816], [-8.161, 4.081, 5.816]], "the_16_nearest_atoms_from_the_guest_by_charge_Å": {"+1": [["Se", 1.94, 0.0, -1.43], ["Se", 0.0, -1.94, 1.44], ["Se", -1.94, 0.01, -1.44], ["Se", -0.01, 1.95, 1.44], ["Zn", 2.0, -2.07, -2.88], ["Mg", -4.08, 0.02, 0.05], ["Zn", -2.07, -2.01, 2.89], ["Zn", 2.07, 2.0, 2.89], ["Zn", 2.08, -2.0, 2.89], ["Zn", -2.01, -2.07, -2.89], ["Zn", 2.02, 2.08, -2.88], ["Zn", -2.07, 2.01, 2.9], ["Zn", -2.0, 2.09, -2.89], ["Mg", 4.09, -0.01, 0.02], ["Mg", -0.01, -4.1, -0.03], ["Mg", 0.0, 4.11, -0.02]]}}}, "notes": {"on all the methods": ["Charges from +1 to −1 were calculated, in a supercell of 48 atoms whose images lie 10.8 Å apart. There, at one mean-value k-point, away from Γ, VASP relaxed 26 defect structures with PBEsol, and then, with r²SCAN+rVV10, the best at each charge that the defect held. A relaxation stops, often at its first step in the second functional, once it is predicted to gain under 4 meV more in the first or 8 meV in the second (16 after its first step), and that gain is counted. One that runs out of steps may have up to 50 meV left. The size correction (after Kumagai and Oba) uses a static permittivity of 7.8 to 8.1 by axis. Of the structures in PBEsol, 16 began from random distortions, at charges of +1 and −1, and two of these came to no usable end. Where PBEsol left other forms near the best there, the lowest few were relaxed in r²SCAN+rVV10 too. Last, one in PBEsol began from the best structure of a nearby charge. That stage found no clearly lower state that is counted.", "Only the nearest neighbours are listed, so longer bonds may be left out.", "Every value leaves out spin–orbit coupling, which in r²SCAN+rVV10 narrows the host's gap by 0.12 eV (5%).", "The host was relaxed with its symmetry kept. On a coarser k-mesh that both codes took, VASP's gap with the supercell's PAW files differs from our DFT code's in HSE06 by −0.015 eV (−0.5%), and in DD-RSH-CAM by −0.023 eV (−0.6%).", "DD-RSH-CAM's share of exact exchange comes from the electronic permittivity in r²SCAN, and wasn't made self-consistent. Fitted to the screening in the random-phase approximation on r²SCAN's bands, its inverse range is 1.19 Å⁻¹.", "The search can still miss a lower structure. In 91 settled defects of a random sample, twelve further random starting structures at each charge that they held lowered the least energy at some Fermi level by over 0.1 eV in 11, in r²SCAN's first supercell. The median of those falls was 0.4 eV (17% of the gap), and the largest 1.9 eV. Counting unstable charges too, 27 of 424 states fell by over 0.1 eV. This record's values include no such further random structures.", "To scale any error here, 0.1 eV is 3.4% of this crystal's gap in HSE06. The tests and other runs of ours that the methods' notes cite mostly used earlier builds of the programs."], "on r²SCAN+rVV10": ["Aligned by the mean electrostatic potential, HSE06's valence-band top lies 0.35 eV below r²SCAN+rVV10's, and its conduction-band bottom 0.18 eV above r²SCAN+rVV10's, whose gap is 2.42 eV with the supercell's settings. Unless it is said below, a deep level stays put while those edges move, so its depth changes by that edge's shift.", "With r²SCAN+rVV10, VASP also relaxed the states that are stable or nearly so in a larger supercell, of 96 atoms whose images lie 14.2 Å apart, and corrected them likewise. That changed their energies by −0.01 eV at +1. The results include those changes, while the structures are the first cell's. Any other charge takes the change of the nearest one that was repeated. Counting from the valence-band top, the first cell alone gave (+1/0) shallow, about 0.038 eV from the conduction-band bottom by a hydrogen-like model.", "The level (+1/0) is shallow: no deeper state of its electron was found by a search that began in PBEsol, and a hydrogen-like model with a calculated band mass of 0.18 free-electron masses binds it by roughly 0.038 eV. No negative state was found to be stable in the gap (though the crossing (+1/−1) lies only 0.22 eV inside the conduction band).", "At a charge of +1, it has 4 Se at 2.42 Å, where Mg had 4 Se at 2.55 Å.", "At a charge of −1 it or the atoms near it can rearrange, but the best such structure that was found misses being stable by 0.49 eV where it comes nearest: it has 4 Se at 2.46 to 2.79 Å and 1 Zn at 2.48 Å, where Mg had 4 Se at 2.55 Å, and lies 0.6 Å off the site, and one Zn atom has moved 1.4 Å towards the defect's site.", "These energies put the crystal 29 meV per atom above its competing phases of other formulas, which is within the functional's error, so it is taken as level with them, which narrows the chemical potentials' range or fixes them.", "With the Fermi level less than 2.00 eV above the valence-band top its energy is below zero, so it would form until it had pushed the Fermi level back.", "HSE06 often makes so wide a gap too narrow, by a few tenths of an eV or, in the widest, by over 2 eV, so levels may lie further from one edge or both than is given, and one just inside the true gap may be missed. The edges' error also passes into the formation energies of charged states, and of those with a shallow or localised carrier.", "The chemical potentials rest on energies at 0 K in r²SCAN+rVV10, by our DFT code, of the elements, the host and any competing phases, each relaxed within its symmetry and searched for lower magnetic states in small cells. Those phases were picked from lists of known and predicted crystals by earlier calculations and learned potentials' estimates, so one may have been missed. Unmeasured cells that seem to be only the host with a little of the guest weren't counted."], "on HSE06": ["Our DFT code then relaxed the perfect cell and three of the defect's structures in HSE06, on the same lattice but without dispersion forces. The perfect cell's atoms moved by up to 0.01 Å, which gained 0.00 eV, and the defect's structures were given the same moves beforehand. The valence-band top and the gap of 2.94 eV are HSE06's by our DFT code for the crystal's own cell, whose atoms were relaxed likewise, but on a k-mesh and with its symmetry kept. That hardly changed the gap.", "At each structure's end our DFT code searched for a lower electronic state, with the net spin free. The atoms were held in that search, so it can miss a state that is lower only once they have moved. For the states that count it found none more than 0.03 eV lower.", "With r²SCAN+rVV10, VASP also relaxed the states that are stable or nearly so in a larger supercell, of 96 atoms whose images lie 14.2 Å apart, and corrected them likewise. That changed their energies by −0.01 eV at +1. HSE06 wasn't run in that cell, and its energies at those charges are given the same changes. Any other charge takes the change of the nearest one that was repeated.", "As the Fermi level rises through the gap, the defect's charge goes from +1 to 0. (+1/0) is shallow: no deeper state of its electron was found, and a hydrogen-like model with a calculated band mass of 0.18 free-electron masses binds it by roughly 0.038 eV. No negative state was found to be stable in the gap (though the crossing (+1/−1) lies only 0.33 eV inside the conduction band).", "Counting from the valence-band top, the study from r²SCAN+rVV10's energies, in the same gap, has (+1/0) shallow, about 0.038 eV from the conduction-band bottom by a hydrogen-like model.", "At a charge of +1, it has 4 Se at 2.41 Å, where Mg had 4 Se at 2.55 Å.", "At a charge of −1 it can rearrange, but the best such structure that was found misses being stable by 0.69 eV where it comes nearest: it has 4 Se at 2.46 to 2.78 Å and 1 Zn at 2.49 Å, where Mg had 4 Se at 2.55 Å, and lies 0.7 Å off the site, and one Zn atom has moved 1.3 Å towards the defect's site.", "In HSE06 some of the charge is in a band at a charge of 0, so that state is left out.", "The defect's own relaxation in HSE06 gained 0.00 eV at +1 and 0.01 eV at −1.", "These further numbers aren't settled. A state at a charge of 0 isn't counted, since some of the charge is in a band. If it is counted, then by HSE06's own states, at +1, 0 and −1, (+1/0) lies 0.62 eV inside the conduction band. The energy of so spread an electron depends on the cell. At its one k-point, the perfect crystal's lowest empty level lies 1.03 eV above the conduction-band bottom, and the electron gains up to 0.11 eV by exchange with itself.", "A shallow level's depth isn't the hybrid's own, since the model takes the mass and permittivity that the study in r²SCAN used. HSE06 often makes so wide a gap too narrow, by a few tenths of an eV or, in the widest, by over 2 eV, so levels may lie further from one edge or both than is given, and one just inside the true gap may be missed."], "on DD-RSH-CAM": ["Our DFT code then relaxed the perfect cell and three of the defect's structures in DD-RSH-CAM, on the same lattice but without dispersion forces. The perfect cell's atoms moved by up to 0.02 Å, which gained 0.04 eV, and the defect's structures were given the same moves beforehand. The valence-band top and the gap of 3.75 eV are DD-RSH-CAM's by our DFT code for the crystal's own cell, whose atoms were relaxed likewise, but on a k-mesh and with its symmetry kept. That widened the gap by 0.01 eV. DD-RSH-CAM's share of exact exchange falls from 100% at short range to 19% at long range, which is the inverse of the crystal's electronic permittivity, and is half way between at 0.4 Å.", "At each structure's end our DFT code searched for a lower electronic state, with the net spin free. The atoms were held in that search, so it can miss a state that is lower only once they have moved. For the states that count it found none more than 0.03 eV lower.", "With r²SCAN+rVV10, VASP also relaxed the states that are stable or nearly so in a larger supercell, of 96 atoms whose images lie 14.2 Å apart, and corrected them likewise. That changed their energies by −0.01 eV at +1. DD-RSH-CAM wasn't run in that cell, and its energies at those charges are given the same changes. Any other charge takes the change of the nearest one that was repeated.", "As the Fermi level rises through the gap, the defect's charge goes from +1 to 0. (+1/0) is shallow: no deeper state of its electron was found, and a hydrogen-like model with a calculated band mass of 0.18 free-electron masses binds it by roughly 0.038 eV. No negative state was found to be stable in the gap (though the crossing (+1/−1) lies only 0.06 eV inside the conduction band).", "Counting from the valence-band top, the study from r²SCAN+rVV10's energies, in HSE06's gap of 2.9 eV, has (+1/0) shallow, about 0.038 eV from the conduction-band bottom by a hydrogen-like model.", "At a charge of +1, it has 4 Se at 2.41 Å, where Mg had 4 Se at 2.54 Å.", "At a charge of −1 it can rearrange, but the best such structure that was found misses being stable by 0.17 eV where it comes nearest: it has 4 Se at 2.46 to 2.82 Å and 1 Zn at 2.54 Å, where Mg had 4 Se at 2.54 Å, and lies 0.7 Å off the site, and one Zn atom has moved 1.2 Å towards the defect's site.", "The defect's own relaxation in DD-RSH-CAM gained 0.00 eV at +1, 0.00 eV at 0 and 0.04 eV at −1.", "A shallow level's depth isn't the hybrid's own, since the model takes the mass and permittivity that the study in r²SCAN used."]}, "run_times": ["HSE06 single point, with a search for lower states, in our DFT code (48 atoms): 129 s on 8 vCPUs (AMD EPYC).", "HSE06 relaxation, with a search for lower states, in our DFT code, 4 runs (48 atoms): 86 to 241 s each on 8 vCPUs (AMD EPYC, Intel Xeon).", "HSE06 band edges of the host in our DFT code (4 atoms): 5 s on 16 vCPUs (AMD EPYC).", "HSE06 relaxation of the host's own cell in our DFT code (4 atoms): 27 s on 8 vCPUs (Intel Xeon).", "HSE06 band edges of the host in our DFT code (4 atoms): 19 s on 8 vCPUs (Intel Xeon).", "DD-RSH-CAM single point, with a search for lower states, in our DFT code (48 atoms): 221 s on 8 vCPUs (AMD EPYC).", "DD-RSH-CAM relaxation, with a search for lower states, in our DFT code, 4 runs (48 atoms): 173 to 330 s each on 8 vCPUs (AMD EPYC, Intel Xeon).", "DD-RSH-CAM band edges of the host in our DFT code (4 atoms): 6 s on 16 vCPUs (AMD EPYC).", "DD-RSH-CAM relaxation of the host's own cell in our DFT code (4 atoms): 16 s on 8 vCPUs (Intel Xeon).", "DD-RSH-CAM band edges of the host in our DFT code (4 atoms): 14 s on 8 vCPUs (Intel Xeon).", "HSE06 single point of a reference in our DFT code, 2 runs (1 to 2 atoms): 11 to 17 s each on 8 vCPUs (AMD EPYC).", "r²SCAN+rVV10 single point, with a search for lower states, in our DFT code, 2 runs (48 atoms): 38 to 41 s each on 8 vCPUs (AMD EPYC).", "r²SCAN+rVV10 single point of a reference in our DFT code, 2 runs (1 to 2 atoms): 2 to 5 s each on 8 vCPUs (AMD EPYC, Intel Xeon)."]}